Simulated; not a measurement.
{"formula": "Ba2YCu4O8", "space_group": "Cmmm", "property": "the elastic constants, and the bulk, shear and Young's moduli", "method": {"name": "small strains, starting from the crystal as relaxed in BLYP", "program": "our DFT code", "run_in": "BLYP", "as_run": ["Our DFT code strained the relaxed crystal, in BLYP."], "in_general": "The cell is strained slightly along each independent direction, its atoms are relaxed, and the elastic constants are read from the stresses, in the ground state's own method and magnetic order. The moduli are Hill's means for a dense polycrystal at 0 K. They say how a perfect crystal gives at first, and nothing of when it yields or breaks. Our DFT code, VASP or ABINIT gives the forces and stresses, and our own scripts fit the constants to them. Outside our DFT code they also relax the atoms, and they correct VASP's stress for its cutoff."}, "notes": ["Our DFT code strained the relaxed crystal, in BLYP."], "caution": "Some of these results are doubtful; see the notes after them.", "values": {"bulk_modulus_in_GPa": null, "shear_modulus_in_GPa": null, "Young's_modulus_in_GPa": null}, "structure": {"cell": {"a": 3.927, "b": 28.203, "c": 3.925}, "sites": [["Ba", "4i", 0, 0.1359, 0], ["Y", "2a", 0, 0, 0], ["Cu", "4j", 0, 0.2868, 0.5], ["Cu", "4j", 0, 0.4396, 0.5], ["O", "4i", 0, 0.4487, 0], ["O", "4j", 0, 0.0511, 0.5], ["O", "4j", 0, 0.2191, 0.5], ["O", "4j", 0, 0.3527, 0.5]], "relaxed_in": "BLYP", "starting_structure": "a measured one from the Crystallography Open Database"}, "notes_on_the_results": {"notes": ["Stiffness: no reliable result. A strain moves atoms by up to 0.15 Å, and the stresses aren't linear in the strain, so they give no reliable elastic constants. With strains of half the size, the fit makes the softest strain 40% softer. An equal strain along every axis, which keeps the symmetry, gives a bulk modulus of 96.5 GPa, and the fitted constants give 96.9 for that strain.", "A linear fit to the stresses all the same gives, in GPa, C₁₁ = 216, C₁₂ = 63.0, C₁₃ = 95.1, C₂₂ = 101, C₂₃ = 41.2, C₃₃ = 156, C₄₄ = 5.7, C₅₅ = 64.3, C₆₆ = 43.5 (atoms relaxed under strains of about 2%, x along a and y in the plane of a and b). Hill's mean of those gives a bulk modulus of 88.5 GPa and a shear modulus of 30.0 GPa. These numbers may be far off, and don't count as results."]}, "run_times": {"this_calculation": ["Our DFT code, BLYP relaxation in a fixed cell for the elastic constants, 15 runs (15 atoms, 15×15×15 k-mesh): from 4.0 min to 21 min (both of those: 7 steps) on 16 vCPUs, summing to 2.6 h.", "Our DFT code, BLYP single point for the elastic constants (15 atoms, 15×15×15 k-mesh): 59 s on 16 vCPUs (Intel Xeon).", "Together these used 42 vCPU-hours."]}}